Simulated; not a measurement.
{"formula": "Rb2HgPu3O12", "space_group": "P-1", "property": "relaxed structure and formation energy", "method": {"name": "r²SCAN+U (U = 1 eV on Pu)", "program": "dft", "known_error": "On 18 oxides and halides of Np and Pu in our tests, each left out of the fit of its elements' energies, it missed measured formation enthalpies by 0.04 eV per atom on average, but, partly against estimated enthalpies, it put some halides 0.05 to 0.27 too low."}, "notes": ["A learned potential took the relaxation's first steps, and DFT finished it. No distortion of lower symmetry was looked for, except any that an order of spins or orbitals brings, so the crystal may be unstable against one.", "The values with spin–orbit coupling rest on a further run, with no atom moved and the spins started along c. All the others leave it out.", "The hull is built from a list of measured and predicted phases of these elements, in the same method. Most of those were relaxed by a learned potential and then loosely by DFT, which in a few left the potential's cell as it was.", "The energies of the metals with a U, and of O₂, F₂ and Cl₂, each have a shift that is fitted to measured formation enthalpies.", "The density takes Pu's mass number as 244.", "A label such as Pu1 counts that element's sites, in the structure's order.", "The formation energy is relative to bcc Rb, solid Hg, Pu's fitted energy and O₂'s fitted energy.", "Our list of phases has no other structure of this formula, so none was compared.", "The moments on plutonium are the spins alone, without the orbital moment, which opposes the spin and is usually as large or larger. The real moments on plutonium, and their order, may be quite different, or they may vanish.", "Plutonium has no stable isotope, so this crystal is radioactive.", "The formation energy isn't corrected for spin–orbit coupling.", "In our tests on NpO₂ and PuO₂, the gap in r²SCAN+U was 0.9 to 1.4 eV too narrow (against the measured gaps in McCleskey et al., J. Appl. Phys. 113, 013515, 2013).", "With spin–orbit coupling a gap in r²SCAN+U is usually too narrow, so it needn't be nearer the real one than the gap without.", "r²SCAN+U can choose the wrong magnetic order, or give one to a crystal that really has none.", "With a U, an order of the f orbitals can distort a crystal far more than it really does."], "caution": "Some of these results are doubtful; see the notes after them.", "structure": {"cell": {"a": 7.306, "b": 7.495, "c": 7.505, "alpha": 62.65, "beta": 64.3, "gamma": 64.97}, "sites": [["Rb", "2i", 0.4064, 0.3789, 0.3467], ["Hg", "1a", 0, 0, 0], ["Pu", "1b", 0, 0, 0.5], ["Pu", "1c", 0, 0.5, 0], ["Pu", "1d", 0.5, 0, 0], ["O", "2i", 0.0123, 0.5779, 0.1866], ["O", "2i", 0.0844, 0.1692, 0.532], ["O", "2i", 0.118, 0.7335, 0.7642], ["O", "2i", 0.3124, 0.9719, 0.8806], ["O", "2i", 0.3242, 0.889, 0.2882], ["O", "2i", 0.3307, 0.2922, 0.9862]], "relaxed_in": "r²SCAN+U (U = 1 eV on Pu)", "before_relaxation": {"source": "a calculated one from the Alexandria database", "space_group": "R-3m", "cell": {"a": 7.983, "c": 18.255}, "sites": [["Rb", "6c", 0, 0, 0.3785], ["Hg", "3a", 0, 0, 0], ["Pu", "9d", 0.5, 0, 0.5], ["O", "18h", 0.1277, 0.8723, 0.1773], ["O", "18h", 0.1496, 0.8504, 0.9363]]}}, "values": {"formation_energy_eV_per_atom": -2.157, "energy_above_hull_meV_per_atom": 70, "band_gap_eV": 1.5, "gap_is_direct": true, "least_direct_gap_eV": 1.5, "density_g_per_cm3": 6.81, "volume_Å3_per_atom": 17.54, "magnetic_order": "ferrimagnetic", "kind_of_order_is_decided_in_this_method": false, "net_moment_μB_per_formula_unit": 2.0, "band_gap_with_spin_orbit_eV": 1.18, "dimensions_of_bonding": 3, "is_polar": false, "nearest_neighbours_Å": {"Pu–O": 1.77, "Hg–O": 2.01, "Rb–O": 2.87}, "neighbours": {"Rb": "10 O at 2.87 to 3.74 Å [1 more O at 3.86 Å]", "Hg": "4 O (2 at 2.01 and 2 at 2.79 Å, the nearest two 180° apart) [HgO₄, flat, with angles of 80, 100 and 180°; 2 more O at 2.89 Å]", "Pu1": "6 O (2 at 1.77, 2 at 2.25 and 2 at 2.26 Å, the nearest two 180° apart) [PuO₆ octahedron, uneven bonds, angles 86 to 94°]", "Pu2": "6 O (2 at 1.79, 2 at 2.01 and 2 at 2.24 Å, the nearest two 180° apart) [PuO₆ octahedron, uneven bonds]", "Pu3": "6 O (2 at 1.97, 2 at 1.99 and 2 at 2.05 Å) [PuO₆ octahedron]", "O1": "1 Pu at 1.79 Å, 1 Hg at 2.79 Å and 2 Rb at 3.11 and 3.55 Å", "O2": "1 Pu at 1.77 Å and 1 Rb at 2.87 Å", "O3": "2 Pu at 2.01 and 2.25 Å (132° apart) and 1 Rb at 3.02 Å", "O4": "1 Hg at 2.01 Å, 1 Pu at 2.05 Å and 2 Rb at 3.25 and 3.74 Å", "O5 and O6": "2 Pu (1 at 1.97 to 1.99 and 1 at 2.24 to 2.26 Å) (138 to 140° apart) and 2 Rb at 3.19 to 3.45 Å"}, "shortest_distances_of_other_pairs_Å": {"Hg–Pu": 3.65, "Pu–Pu": 3.9}, "lowest_mixture_of_other_formulas": [{"formula": "Rb2Pu2O7", "space_group": "P-1", "share_of_atoms": 0.611, "formation_energy_eV_per_atom": -2.572, "structure_is_by_analogy": true}, {"formula": "PuO2", "space_group": "Fm-3m", "share_of_atoms": 0.167, "formation_energy_eV_per_atom": -3.613, "structure_is_from": "the Materials Project"}, {"formula": "HgO", "space_group": "Pnma", "share_of_atoms": 0.111, "formation_energy_eV_per_atom": -0.477, "structure_is_from": "the Materials Project"}, {"formula": "O2", "share_of_atoms": 0.111}], "energy_above_that_mixture_meV_per_atom": 70}, "notes_on_the_results": {"notes": ["The crystal's relaxation moved far from the starting structure.", "The crystal's relaxation began in space group R-3m with 18 atoms in the primitive cell, and didn't keep that symmetry.", "Through its 4 O, Hg shares corners with 4 Pu. Through its 6 O, Pu1 shares corners with 4 Pu (Pu–O–Pu 132 to 138°). Through their 6 O, Pu2 and Pu3 each share corners with 2 Hg and 4 Pu (Pu–O–Pu 132 to 140°). That count leaves out Rb.", "The magnetic order is undecided, since the lowest states are too close to rank with confidence.", "The gap depends on the order: in r²SCAN+U and on the same k-points, another state, with opposed spins and no net moment, has a gap that is 0.05 eV wider.", "Occupations of the f shells' natural orbitals, out of 1 for each spin, with U = 1 eV on Pu: Pu1, majority 0.99, 0.97, 0.67, 0.34, 0.33, 0.15, 0.11 and minority 0.59, 0.25 × 2, 0.12, 0.11, 0.06, 0.00; Pu3, majority 0.99, 0.52, 0.51, 0.48, 0.25, 0.23, 0.21 and minority 0.37, 0.35, 0.31, 0.23, 0.21, 0.18, 0.00; Pu2, majority 0.99, 0.65, 0.53, 0.33, 0.29, 0.23, 0.17 and minority 0.59, 0.33, 0.26, 0.23, 0.18, 0.16, 0.00. These 5f orbitals are found without spin–orbit coupling, which would mix them, so the real states are combinations of them.", "The electrons with a U may settle in several states, and this is the lowest that a search found in this cell. The orbitals with a U have less symmetry than the starting structure, and the atoms were free to follow.", "The band gap is direct, at the zone-boundary point k = (0.5, 0.5, 0.5). Both edges of the gap belong to the majority spin. The conduction bands are as low at Γ, to within 0.01 eV. Here k is in the reciprocal axes of the conventional cell."]}, "run_times": {"relaxation_and_ground_state": ["The learned potential PET-OMat, first guess at the structure, which DFT may not use (18 atoms): 9 s on 4 vCPUs (AMD EPYC).", "r²SCAN+U single point, 9 runs (18 atoms): from 37 s to 11 min (both of those: 3×3×3 k-mesh, spin-polarised) on 4 vCPUs (Intel Xeon), summing to 45 min.", "r²SCAN+U single point, 35 runs (spin-polarised): from 10 s (18 atoms, 36 k-points, light settings) to 7.5 min (36 atoms, 72 k-points) on 16 vCPUs, summing to 40 min.", "r²SCAN+U search for the lowest filling of the orbitals, 3 runs (18 atoms, spin-polarised, light settings): from 44 s (12 k-points) to 2.0 min (2×2×2 k-mesh) on 4 vCPUs (Intel Xeon), summing to 3.6 min.", "r²SCAN+U relaxation, 2 runs (18 atoms, 4×4×4 k-mesh, spin-polarised): 15 min (13 steps) and 21 min (22 steps) on 16 vCPUs (Intel Xeon).", "r²SCAN+U single point with band energies, 4 runs (18 atoms, spin-polarised): from 30 s (3×3×3 k-mesh, bands at 15 k-points) to 2.6 min (144 k-points, bands at 15 k-points) on 16 vCPUs, summing to 6.2 min.", "r²SCAN+U+SOC single point with band energies, 2 runs (18 atoms, 3×3×3 k-mesh): 5.2 min (bands at 15 k-points) and 24 min (with a search for the band edges over many further k-points) on 16 vCPUs (Intel Xeon).", "Together these used 33 vCPU-hours."]}}